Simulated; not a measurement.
{"formula": "(C12H14N2)Br2", "space_group": "P-1", "property": "electric field gradients and quadrupole couplings", "method": {"name": "r²SCAN+rVV10", "program": "dft", "known_error": "In our tests on 74 crystals, 83 quadrupole couplings of various elements lay typically 10% from the measured ones, and within 25% four times in five, though small ones can be far off."}, "notes": ["The gradients are for atoms at rest. Vzz is the tensor's principal value of largest size. A coupling is the size of eQVzz/h, for the isotope's tabulated quadrupole moment Q (Stone, IAEA, INDC(NDS)-0833, 2021). A site's number counts its element's sites in the structure's order.", "Our tests had no ²H, and no ¹⁴N in a molecule. Where water or a CH₃, NH₃ or NH₄ group turns, a measured coupling is an average, and can be far smaller.", "The remaining notes are on the crystal's structure and ground state.", "In a crystal of molecules, the gap in r²SCAN+rVV10 was typically 35 to 45% narrower than by G₀W₀ in our tests."], "values": {"sites": {"C1": {"Vzz_1e21_V_per_m2": -3.61, "asymmetry": 0.62}, "C2": {"Vzz_1e21_V_per_m2": 3.85, "asymmetry": 0.47}, "C3": {"Vzz_1e21_V_per_m2": 3.06, "asymmetry": 0.12}, "C4": {"Vzz_1e21_V_per_m2": -3.82, "asymmetry": 0.74}, "C5": {"Vzz_1e21_V_per_m2": 4.24, "asymmetry": 0.03}, "C6": {"Vzz_1e21_V_per_m2": 3.23, "asymmetry": 0.24}, "H1": {"Vzz_1e21_V_per_m2": 2.5, "asymmetry": 0.12, "isotope": "2H", "quadrupole_coupling_size_MHz": 0.173, "highest_NQR_line_MHz": 0.135}, "H2": {"Vzz_1e21_V_per_m2": 2.63, "asymmetry": 0.08, "isotope": "2H", "quadrupole_coupling_size_MHz": 0.182, "highest_NQR_line_MHz": 0.14}, "H3": {"Vzz_1e21_V_per_m2": 2.87, "asymmetry": 0.05, "isotope": "2H", "quadrupole_coupling_size_MHz": 0.199, "highest_NQR_line_MHz": 0.151}, "H4": {"Vzz_1e21_V_per_m2": 2.62, "asymmetry": 0.1, "isotope": "2H", "quadrupole_coupling_size_MHz": 0.181, "highest_NQR_line_MHz": 0.14}, "H5": {"Vzz_1e21_V_per_m2": 2.54, "asymmetry": 0.1, "isotope": "2H", "quadrupole_coupling_size_MHz": 0.175, "highest_NQR_line_MHz": 0.136}, "H6": {"Vzz_1e21_V_per_m2": 2.82, "asymmetry": 0.02, "isotope": "2H", "quadrupole_coupling_size_MHz": 0.195, "highest_NQR_line_MHz": 0.147}, "H7": {"Vzz_1e21_V_per_m2": 2.63, "asymmetry": 0.07, "isotope": "2H", "quadrupole_coupling_size_MHz": 0.182, "highest_NQR_line_MHz": 0.139}, "N": {"Vzz_1e21_V_per_m2": -2.43, "asymmetry": 0.2, "isotope": "14N", "quadrupole_coupling_size_MHz": 1.2, "highest_NQR_line_MHz": 0.962}, "Br": {"Vzz_1e21_V_per_m2": -1.49, "asymmetry": 0.76, "Vzz_axis": "at 81° to the line to its nearest atom, an H", "isotope": "79Br", "quadrupole_coupling_size_MHz": 11.1, "highest_NQR_line_MHz": 6.09}}}, "structure": {"cell": {"a": 5.421, "b": 6.558, "c": 9.623, "alpha": 78.02, "beta": 83.79, "gamma": 69.86}, "sites": [["C", "2i", 0.0227, 0.1107, 0.2038], ["C", "2i", 0.0903, 0.8954, 0.544], ["C", "2i", 0.1485, 0.1769, 0.0797], ["C", "2i", 0.2041, 0.2935, 0.3291], ["C", "2i", 0.3099, 0.3014, 0.0814], ["C", "2i", 0.3391, 0.3589, 0.2078], ["H", "2i", 0.1017, 0.9915, 0.7863], ["H", "2i", 0.1578, 0.7587, 0.4859], ["H", "2i", 0.1238, 0.1331, -0.019], ["H", "2i", 0.2606, 0.926, 0.5745], ["H", "2i", 0.2167, 0.3325, 0.4319], ["H", "2i", 0.4093, 0.3503, -0.0172], ["H", "2i", 0.4591, 0.4583, 0.2164], ["N", "2i", 0.0518, 0.1709, 0.3252], ["Br", "2i", 0.3369, 0.2787, 0.6949]], "relaxed_in": "r²SCAN+rVV10", "starting_structure": "a measured one from the Crystallography Open Database"}, "ground_state": {"method": "r²SCAN+rVV10", "program": "dft", "energy_above_hull_meV_per_atom": 214, "magnetic_order": "none"}, "notes_on_the_results": {"notes": ["By Löwdin's projections, Br's p orbital along the axis of Vzz holds 1.93 electrons, and the two across it 1.91 each on average. These counts move charge from anions to cations, so they compare only between sites with like neighbours, and to about 0.03 electron. In our tests an imbalance of under 0.2 electron followed the gradient poorly.", "The remaining notes are on the crystal's structure and ground state.", "Its volume ends 6% smaller than in the measured structure from which it began. The calculation leaves out thermal and zero-point expansion."]}, "run_times": {"this_property": ["r²SCAN+rVV10 single point with electric field gradients (30 atoms, 126 k-points): 12 s on 16 vCPUs (AMD EPYC).", "r²SCAN+rVV10 single point (30 atoms, 126 k-points): 17 s on 16 vCPUs (AMD EPYC).", "Together these used 7.7 vCPU-minutes."]}}